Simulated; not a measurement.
{"material": "amorphous As₄₀Se₆₀", "family": "selector and phase-change alloys", "design": {"base": "Se", "second": "As", "second_percent": 40, "third": null, "third_percent": 0, "fourth": null, "fourth_percent": 0}, "nominal_atomic_percent": {"As": 40.0, "Se": 60.0}, "method": "One cell of this glass, which learned potentials quenched from the melt and DFT then relaxed. One cell's values scatter about the glass's. The melts were cooled under a load, which was chosen to bring six trial glasses near their measured densities. So fast a quench leaves more disorder than a real glass has, and the composition may really crystallise or unmix. VASP then calculated the cells in r²SCAN+rVV10 at one k-point, without spin. A cell counts as relaxed if no force is over 0.15 eV/Å. A learned potential proposes how the ions follow a strain or a field, and directions in which it slides are pinned. That can leave one cell's modulus a fifth too high. The moduli are Voigt's averages, an upper bound. Neighbours are counted within 0.4 Å of the sum of their covalent radii but not across four-membered rings, and their means are over the atoms. The mean bond length averages each kind of bond's median. The formation energy is from the elements' crystals and molecules, whose runs had their own cutoff and k-meshes, with no correction. The electrons' responses are plain r²SCAN's. The spectrum is of independent electrons on a finer mesh, with the empty bands raised by HSE06's shift. Tauc's line is fitted where α is 100,000 to 400,000 per cm. The index is at 1550 nm, from that spectrum alone. The index leaves out the defects' absorption, below the Tauc gap or under 0.25 eV in r²SCAN. A nearly gapless cell's index can be a fifth from the others'.", "check_against_measurements": {"summary": "Against measurements on chalcogenide films and glasses, this method's mean error, and its root-mean-square error in a change, were: density 3% low and 4% (32 cases, and 1 with no value); Young's modulus 14% low and 20% (32 cases); index 7% high and 11% (18 cases); dielectric constant κ 4% high and 24% (8 cases, and 2 with no value); Tauc gap 22% low and 29% (27 cases). Over amorphous materials of all sorts, they were 1% high and 2% for 50 bond lengths, and 1% high and 13% for 53 coordination numbers. Between like materials the Tauc gap did no better than predicting no change. There were too few cases to judge dielectric constant κ. No formation energy or thermal conductivity was compared.", "properties": {"density": {"bar": "met", "least_change_taken_as_resolved": "10%"}, "Young's modulus": {"bar": "missed, with an error in a change of 20%, against a bar of 13% and 44% for predicting no change", "least_change_taken_as_resolved": "22%"}, "refractive index": {"bar": "missed, with an error in a change of 11%, against a bar of 3.5% and 22% for predicting no change", "least_change_taken_as_resolved": "13%"}, "mean bond length": {"bar": "missed, with an error in a change of 2.7% among films, against a bar of 2% and 22% for predicting no change", "least_change_taken_as_resolved": "4%"}, "mean coordination number": {"bar": "missed, with an error in a change of 13% (15% among films), against a bar of 10% and 69% for predicting no change", "least_change_taken_as_resolved": "17%"}}, "failed": {"Tauc gap, between like materials": "an error in a change of 29%, against a bar of 9% and 24% for predicting no change"}}, "atoms_in_the_cell": {"As": 40, "Se": 60}, "density_g_per_cm3": 4.353, "youngs_modulus_gpa": 14.25, "mean_coordination": 2.38, "mean_bond_length_angstrom": 2.425, "formation_energy_ev_per_atom": -0.027, "static_dielectric_constant": 10.617, "refractive_index": 2.823, "tauc_gap_ev": 1.521, "bulk_modulus_gpa": 11.896, "shear_modulus_gpa": 5.479, "electronic_dielectric_constant": 7.688, "hse06_gap_between_levels_at_gamma_ev": 1.358, "failures": [], "structure_from_the_learned_potential": {"cubic_cell_side_angstrom": 14.214, "positions_angstrom": {"As": [[10.156, 7.875, 9.265], [7.533, 3.288, 6.769], [12.526, 5.8, 0.124], [5.762, 12.198, 10.527], [9.163, 1.554, 4.033], [4.288, 3.217, 1.49], [12.288, 2.0, 7.549], [1.164, 4.58, 10.716], [1.6, 1.125, 2.109], [0.238, 8.63, 0.047], [12.314, 0.889, 1.408], [12.506, 5.301, 8.692], [5.09, 7.335, 9.662], [7.851, 8.585, 2.819], [8.022, 11.059, 2.842], [3.309, 13.213, 12.903], [5.544, 11.17, 4.797], [10.333, 13.658, 6.929], [12.193, 10.716, 8.135], [1.621, 1.365, 8.509], [13.237, 9.279, 3.222], [8.157, 8.764, 6.451], [4.448, 2.852, 7.937], [6.869, 3.4, 12.543], [13.174, 2.271, 13.751], [3.894, 10.391, 7.635], [6.53, 5.261, 9.509], [1.672, 6.98, 3.718], [0.584, 12.81, 7.091], [9.318, 11.218, 4.974], [9.042, 1.614, 0.406], [13.853, 13.245, 12.673], [0.774, 4.901, 6.711], [2.202, 7.875, 11.214], [3.701, 12.519, 2.429], [11.41, 8.57, 12.426], [10.053, 11.646, 10.819], [2.481, 5.77, 0.214], [10.989, 12.282, 3.473], [5.486, 9.21, 12.325]], "Se": [[6.266, 1.343, 7.485], [7.429, 3.193, 4.366], [4.693, 0.048, 11.252], [3.657, 6.344, 12.374], [12.241, 0.73, 12.135], [6.798, 7.975, 13.931], [6.896, 8.722, 10.432], [7.479, 0.364, 13.256], [0.124, 8.207, 5.079], [10.062, 1.255, 8.46], [5.233, 13.454, 4.003], [4.843, 3.665, 10.179], [8.36, 14.047, 5.515], [3.792, 10.889, 10.158], [12.425, 5.931, 2.537], [13.012, 11.35, 4.416], [4.289, 14.211, 0.698], [9.429, 9.887, 12.46], [6.628, 7.916, 4.767], [3.003, 2.585, 3.428], [4.339, 5.652, 1.742], [4.729, 8.07, 7.431], [2.195, 5.299, 8.633], [1.053, 9.825, 1.948], [8.647, 0.47, 11.23], [12.015, 0.6, 5.596], [1.519, 0.53, 12.386], [5.704, 8.814, 1.634], [7.37, 5.65, 11.774], [12.231, 8.295, 8.092], [5.49, 4.62, 6.653], [13.362, 3.442, 10.029], [0.091, 6.658, 11.361], [13.708, 1.874, 3.089], [8.703, 2.868, 11.1], [5.913, 11.605, 7.164], [8.792, 6.744, 7.584], [2.688, 5.651, 5.442], [0.891, 2.46, 6.419], [10.72, 5.697, 10.232], [1.714, 13.391, 3.49], [12.415, 11.156, 10.477], [10.114, 8.922, 5.04], [6.344, 11.423, 12.763], [11.331, 3.778, 13.768], [8.111, 0.377, 2.216], [0.533, 10.625, 8.058], [9.261, 10.971, 8.729], [10.495, 7.044, 14.1], [1.81, 9.666, 12.776], [12.592, 10.087, 13.888], [13.575, 13.131, 0.866], [2.81, 13.77, 7.451], [11.474, 4.189, 6.805], [13.966, 14.08, 8.99], [10.172, 10.962, 1.654], [2.537, 3.398, 14.012], [3.364, 10.321, 4.807], [7.843, 3.733, 0.536], [0.315, 5.027, 3.048]]}}, "structure_relaxed_by_dft": {"cubic_cell_side_angstrom": 14.343, "positions_angstrom": {"As": [[10.125, 7.93, 9.213], [7.456, 3.129, 6.914], [12.546, 5.763, 0.12], [5.831, 12.903, 10.455], [9.064, 1.462, 4.106], [4.628, 3.304, 1.837], [12.288, 2.136, 7.702], [1.26, 4.736, 10.773], [1.684, 1.197, 1.997], [0.295, 8.559, 0.064], [12.397, 0.802, 1.425], [12.631, 5.465, 8.754], [5.184, 7.335, 9.474], [8.49, 8.751, 2.723], [8.212, 11.208, 2.98], [3.396, 13.426, 13.067], [5.689, 11.292, 4.83], [10.365, 13.842, 7.074], [12.281, 10.886, 8.386], [1.51, 1.432, 8.73], [13.272, 9.369, 3.327], [8.21, 8.677, 6.258], [4.4, 2.714, 8.278], [6.97, 3.435, 12.695], [13.339, 2.241, 13.969], [3.856, 9.878, 7.221], [6.599, 5.238, 9.565], [1.457, 6.918, 3.714], [0.445, 13.005, 7.319], [9.498, 11.297, 5.136], [9.103, 1.598, 0.508], [13.999, 13.357, 12.754], [0.765, 4.926, 6.806], [2.34, 8.088, 11.433], [3.927, 12.666, 2.281], [11.243, 8.456, 12.774], [9.93, 11.871, 11.032], [2.647, 5.561, 0.184], [11.162, 12.535, 3.737], [5.355, 9.801, 11.695]], "Se": [[6.234, 1.213, 7.797], [7.229, 2.973, 4.525], [4.633, 0.396, 11.469], [3.829, 6.656, 12.709], [12.489, 0.804, 12.216], [7.5, 8.313, 13.555], [6.923, 8.859, 10.102], [7.577, 0.396, 13.402], [0.04, 8.219, 5.157], [10.042, 1.327, 8.555], [5.169, 13.55, 4.153], [4.88, 3.775, 10.423], [8.369, 14.055, 5.626], [4.002, 11.278, 10.242], [12.395, 5.905, 2.538], [13.208, 11.495, 4.474], [4.533, 0.046, 0.687], [9.282, 9.944, 12.989], [6.997, 7.763, 4.373], [2.987, 2.554, 3.485], [4.342, 5.764, 1.888], [5.174, 7.808, 7.112], [2.298, 5.327, 8.646], [0.935, 9.852, 1.989], [8.746, 0.486, 11.346], [12.013, 0.729, 5.753], [1.521, 0.571, 12.821], [6.55, 9.091, 1.163], [7.488, 5.683, 11.818], [12.265, 8.472, 8.189], [5.373, 4.409, 6.859], [13.55, 3.658, 10.151], [0.254, 6.856, 11.388], [13.896, 1.59, 3.118], [8.805, 2.917, 11.233], [5.543, 11.607, 7.233], [8.944, 6.709, 7.447], [2.595, 5.691, 5.428], [0.849, 2.462, 6.575], [10.796, 5.843, 10.255], [1.77, 13.365, 3.02], [12.219, 11.167, 10.787], [10.333, 9.006, 5.039], [6.546, 11.75, 12.48], [11.459, 3.709, 13.856], [7.979, 0.385, 2.252], [0.393, 10.817, 8.379], [9.041, 11.468, 9.008], [10.369, 6.772, 14.27], [1.654, 9.855, 12.897], [12.568, 9.778, 14.295], [13.334, 13.043, 0.72], [2.679, 13.885, 7.745], [11.602, 4.311, 6.883], [13.942, 14.309, 9.19], [10.325, 11.499, 1.73], [3.404, 3.294, 14.075], [3.55, 10.111, 4.808], [7.965, 3.762, 0.583], [0.088, 4.943, 3.19]]}}, "run_times": ["melt and quench on a learned NEP in LAMMPS, and an anneal on PET-MAD-S 1.6, 6 runs (100 atoms): 1,158 to 1,281 s each on 4 vCPUs (AMD EPYC).", "r²SCAN+rVV10 relaxation in VASP, 6 runs (100 atoms): 591 to 2,623 s each on 16 vCPUs (AMD EPYC, Intel Xeon).", "r²SCAN response to a field in VASP, 3 runs (100 atoms): 1,380 to 2,401 s each on 16 vCPUs (AMD EPYC, Intel Xeon).", "r²SCAN+rVV10 force constants in VASP, 3 runs (100 atoms): 415 to 450 s each on 16 vCPUs (AMD EPYC, Intel Xeon).", "r²SCAN+rVV10 elastic constants in VASP, 6 runs (100 atoms): 533 to 1,051 s each on 16 vCPUs (AMD EPYC, Intel Xeon).", "HSE06 levels in VASP, 4 runs (100 atoms): 165 to 238 s each on 16 vCPUs (AMD EPYC, Intel Xeon).", "r²SCAN optical spectrum in VASP, 4 runs (100 atoms): 398 to 748 s each on 16 vCPUs (AMD EPYC, Intel Xeon).", "r²SCAN response to a field in VASP, with no result: 75 s on 16 vCPUs (AMD EPYC)."]}